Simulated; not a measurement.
{"formula": "Tl2BaThS4", "space_group": "P2/m", "property": "refractive index and optical absorption", "method": {"name": "r²SCAN+rVV10 by independent particles, moved to HSE06's gap, without excitons, local fields, phonons or spin–orbit coupling", "program": "dft", "known_error": "In our tests on 54 crystals with direct gaps over 1.2 eV, it missed the refractive index measured below the gap by 3% on average, while Abbe numbers were about a quarter too high, and absorption near the edge was often only half the measured."}, "notes": ["If p, d or f levels of Tl form a band edge, spin–orbit coupling mixes them, which can brighten a weak or forbidden transition, though not one that parity forbids, and can shrink the spread between polarisations.", "The onsets share the error of HSE06's gap. In our tests on 56 compounds of Tl, Pb or Bi, HSE06 without spin–orbit coupling missed the measured gap by 0.5 eV on average, and was usually too wide.", "Coordinates of k are in the reciprocal axes of the conventional cell.", "The remaining notes are on the crystal's structure and ground state.", "The gap in r²SCAN+rVV10 is typically 20 to 30% too narrow, by our tests.", "With spin–orbit coupling a gap in r²SCAN+rVV10 is usually too narrow, so it needn't be nearer the real one than the gap without."], "caution": "Some of these results are doubtful; see the notes after them.", "values": {"refractive_index_at_long_wavelengths": 2.52, "electronic_permittivity": 6.33, "refractive_index_at_589_nm": 2.72, "refractive_index_at_589_nm_by_polarisation": {"at 33° from a": 2.67, "along b": 2.69, "at 14° from c": 2.8}, "birefringence_at_long_wavelengths": 0.089, "birefringence_at_589_nm": 0.136, "abbe_number": null, "onset_of_direct_absorption_at_1_per_μm_eV": 2.65, "onset_above_band_gap_eV": 0.48, "onset_of_direct_absorption_at_10_per_μm_eV": 3.49, "direct_absorption_at_589_nm_per_μm": 0, "efficiency_of_an_ideal_solar_cell_0.5_μm_thick_by_direct_absorption_percent": 8.5}, "structure": {"cell": {"a": 7.626, "b": 4.304, "c": 7.735, "beta": 108.82}, "sites": [["Tl", "1a", 0, 0, 0], ["Tl", "1e", 0.5, 0.5, 0], ["Ba", "1f", 0, 0.5, 0.5], ["Th", "1g", 0.5, 0, 0.5], ["S", "2m", 0.2737, 0, 0.7132], ["S", "2n", 0.2887, 0.5, 0.2914]], "relaxed_in": "r²SCAN+rVV10", "starting_structure": "a calculated one from the Alexandria database"}, "ground_state": {"method": "r²SCAN+rVV10", "program": "dft", "energy_above_hull_meV_per_atom": 70, "magnetic_order": "none"}, "notes_on_the_results": {"notes": ["Every transition is moved up by 0.31 eV, which makes the least direct gap 2.24 eV, as in HSE06. The band gap in HSE06 is 2.16 eV, and without phonons nothing is absorbed between the two.", "The transition across r²SCAN+rVV10's least direct gap, at the zone-boundary point k = (0, 0, 0.5), is weak: its Kane energy 2|p|²/m is 0.18 eV, as a mean over polarisations. The first transition at that point whose mean Kane energy is 1 eV or more lies 1.13 eV higher.", "Direct absorption that is under 1 per μm, but can still matter in a thick piece, begins at the least direct gap of 2.24 eV.", "Some polarisation reaches 1 per μm at 2.55 eV, and at 3.19 eV all of them do, a spread of 0.64 eV. The first polarisation lies nearly perpendicular to the ab plane and the last nearly perpendicular to the bc plane, 75° apart.", "Up to 9 eV, the mean ε₂, smoothed by 0.1 eV, has a peak of 12 at 4.6 eV.", "The mean index rises by 0.1989 from 656 to 486 nm, for an Abbe number of 8.7, which doesn't count, since the crystal absorbs at or near those wavelengths.", "Sunlight (AM1.5G) offers 11.3 mA/cm² above the band gap of 2.16 eV, of which a film 500 nm thick on a mirror, with no reflection at its front, absorbs 5.0 by direct transitions. With only the radiative loss of a perfect absorber with that gap, a film's efficiency would be 8.5%.", "Spin–orbit coupling, which is left out, narrows the least direct gap by 0.14 eV, and may move the onsets by as much. The absorption at 589 nm could then be much stronger."]}, "run_times": {"this_property": ["HSE06 single point with band energies (8 atoms, 48 k-points, bands at 9 k-points): 35 s on 16 vCPUs (Intel Xeon).", "r²SCAN+rVV10 single point with independent-particle optics (8 atoms, 80 k-points, 96 bands, k·p interpolation between the k-points): 74 s on 4 vCPUs (Intel Xeon).", "r²SCAN+rVV10 single point with independent-particle optics (8 atoms, 80 k-points, 1 k-point for the optics, 33 empty bands): 30 s on 4 vCPUs (Intel Xeon).", "Together these used 16 vCPU-minutes."]}}